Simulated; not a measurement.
{"material": "amorphous Si₁O₀.₄₄N₁.₀₄ on Si₃Ge", "family": "amorphous insulators on silicon, germanium and other cubic channels", "design": {"channel": "Si3Ge", "host": "Si", "guest": null, "share": 0.1, "nitrogen": 0.7}, "what": "one periodic stack of amorphous Si₁O₀.₄₄N₁.₀₄ and Si₃Ge(001), with two interfaces", "formula": "Ge24N70O31Si124", "method": "A stack is periodic, with two abrupt interfaces on Si₃Ge(001), and has no native oxide, interlayer, hydrogen or fixed charge. The insulator has just enough extra anions to take the electrons of the faces' cut bonds. The channel is an unstrained, ordered cell of eight atoms, and not a random alloy. The insulator was melted and quenched between the faces by the learned potential PET-MAD, with every mass set to 25 u, under restraints that keep the channel whole, its back bonds free of anions, the anions apart and the film unpolarised. Then r²SCAN relaxed it for up to about eight steps at one k-point, with the channel's inner planes held, and lined up the two sides by the potentials at their atoms. The insulator's edges are medians over 5 cells of the glass alone, which PET-MAD quenched and r²SCAN relaxed. They are from PBE0 with 1/ε∞ of exact exchange, in one snapshot of PET-MAD's zero-point and 300 K vibrations. The channel's edges are HSE06's at r²SCAN's lattice, with the valence edge raised as spin–orbit coupling raises r²SCAN's. The code is our DFT code, but for the channel's lattice and spin–orbit shift and the glass's ε∞, which are VASP's.", "check_against_measurements": {"summary": "This method failed its check, against internal photoemission from one group on 12 channels and photoemission from seven groups on silicon. Between channels, a change in the insulator's conduction edge over the channel's valence edge was 0.68 eV off (root mean square), where 0.5 was allowed and predicting no change gives 0.70. A change of insulator was 0.69 eV off for electrons, against 0.64, and 0.87 for holes, against 0.92. Without silica, both were about twice as far off as predicting no change. Against internal photoemission, the conduction edges of insulators other than silica lay 0.5 eV too low on silicon, on average, and 0.5 eV too high on germanium. Barriers for holes were 0.7 eV too high on average, and Al₂O₃'s and HfO₂'s on silicon 0.9 to 2.3 eV too high. Nine of the alloy channels weren't compared, SiGe among them. The channel's gap, which the barrier for electrons subtracts, is unchecked, as are the density, the permittivity and the bonds.", "properties": {}}, "caveats": ["The potential feels no long-range field, and it sets where the ions near the interface end up, and so the interface's dipole. Melting eight pairs again in r²SCAN moved their mean barriers by up to 0.7 eV, and the standard errors leave that out.", "A stack has a gap if r²SCAN gives it over 0.3 eV at its one k-point. The others are averaged in, and the mean is unsound if they are the majority.", "By our own rule, a cell is partly crystallised if its cations' strongest Bragg peak is over half a perfect crystal's. Glassy ones have 0.15 to 0.4 of it, and some lie between.", "The hybrid's gaps of these glasses can miss those of real films by about 2 eV either way. Silica's is 9.9 eV against a measured 8.9 (Afanas'ev and Stesmans, 2000)."], "against_photoemission": "This very pair wasn't compared. In the check's Si₀.₅₇Hf₀.₄₃O₁.₂₆N₀.₄₉ on Si, the insulator's conduction edge over the channel's valence edge is 0.38 eV above one group's measured value, and the barrier for holes is 0.60 eV above one group's measured value. Nitrogen moves the valence edge, and this design may miss by another amount.", "this_stack": {"electron_barrier_ev": null, "hole_barrier_ev": null, "r2scan_gap_at_one_k_point_ev": 0.075}, "mean_of_all_stacks": {"electron_barrier_ev": null, "hole_barrier_ev": null, "percent_with_a_gap": 30.0}, "partly_crystallised": false, "strongest_bragg_peak_of_the_cations": 0.218, "mean_atom_of_the_channel_faces": {"bonds_to_insulator_anions": 1.875, "bonds_to_insulator_cations": 0.25, "bonds_along_the_face": 0.0, "share_with_under_four_bonds": 0.125}, "largest_force_left_ev_angstrom": 0.107, "quench_ps": 13.8, "structure_from_learned_potential": {"lattice_angstrom": [[10.99, 0.0, 0.0], [0.0, 10.99, 0.0], [0.0, 0.0, 31.614]], "sites_fractional": [["Si", 0.9711, 0.9938, 0.4415], ["Si", 0.293, 0.2718, 0.4357], ["Si", 0.9658, 0.4782, 0.4372], ["Si", 0.2743, 0.7409, 0.44], ["Si", 0.4616, 0.9573, 0.4468], ["Si", 0.7639, 0.2652, 0.4348], ["Si", 0.5065, 0.4688, 0.4334], ["Si", 0.7854, 0.7743, 0.434], ["Ge", 0.1294, 0.3738, 0.3963], ["Si", 0.3765, 0.1102, 0.3968], ["Ge", 0.1234, 0.8696, 0.4003], ["Si", 0.3867, 0.6176, 0.3942], ["Ge", 0.6364, 0.3694, 0.3857], ["Si", 0.8767, 0.1258, 0.3925], ["Ge", 0.6235, 0.8775, 0.3977], ["Si", 0.8863, 0.6308, 0.3902], ["Si", 0.0031, 0.2495, 0.3496], ["Ge", 0.2452, 0.9957, 0.3509], ["Si", 0.0092, 0.753, 0.3484], ["Ge", 0.2513, 0.5016, 0.3491], ["Si", 0.4981, 0.2405, 0.3489], ["Ge", 0.7467, 0.0036, 0.3492], ["Si", 0.5034, 0.7493, 0.3503], ["Ge", 0.7561, 0.5082, 0.346], ["Si", 0.1236, 0.1264, 0.3042], ["Si", 0.3764, 0.3736, 0.3042], ["Si", 0.1236, 0.6264, 0.3042], ["Si", 0.3764, 0.8736, 0.3042], ["Si", 0.6236, 0.1264, 0.3042], ["Si", 0.8764, 0.3736, 0.3042], ["Si", 0.6236, 0.6264, 0.3042], ["Si", 0.8764, 0.8736, 0.3042], ["Si", 0.9986, 0.0014, 0.2617], ["Si", 0.2514, 0.2486, 0.2617], ["Si", 0.9986, 0.5014, 0.2617], ["Si", 0.2514, 0.7486, 0.2617], ["Si", 0.4986, 0.0014, 0.2617], ["Si", 0.7514, 0.2486, 0.2617], ["Si", 0.4986, 0.5014, 0.2617], ["Si", 0.7514, 0.7486, 0.2617], ["Ge", 0.1236, 0.3736, 0.2182], ["Si", 0.3764, 0.1264, 0.2182], ["Ge", 0.1236, 0.8736, 0.2182], ["Si", 0.3764, 0.6264, 0.2182], ["Ge", 0.6236, 0.3736, 0.2182], ["Si", 0.8764, 0.1264, 0.2182], ["Ge", 0.6236, 0.8736, 0.2182], ["Si", 0.8764, 0.6264, 0.2182], ["Si", 0.9986, 0.2486, 0.1738], ["Ge", 0.2514, 0.0014, 0.1738], ["Si", 0.9986, 0.7486, 0.1738], ["Ge", 0.2514, 0.5014, 0.1738], ["Si", 0.4986, 0.2486, 0.1738], ["Ge", 0.7514, 0.0014, 0.1738], ["Si", 0.4986, 0.7486, 0.1738], ["Ge", 0.7514, 0.5014, 0.1738], ["Si", 0.1236, 0.1264, 0.1304], ["Si", 0.3764, 0.3736, 0.1304], ["Si", 0.1236, 0.6264, 0.1304], ["Si", 0.3764, 0.8736, 0.1304], ["Si", 0.6236, 0.1264, 0.1304], ["Si", 0.8764, 0.3736, 0.1304], ["Si", 0.6236, 0.6264, 0.1304], ["Si", 0.8764, 0.8736, 0.1304], ["Si", 0.0004, 0.9993, 0.0867], ["Si", 0.2571, 0.2469, 0.0887], ["Si", 0.9978, 0.503, 0.0864], ["Si", 0.2487, 0.7512, 0.0889], ["Si", 0.5064, 0.9963, 0.0904], ["Si", 0.7561, 0.2466, 0.0886], ["Si", 0.5032, 0.5005, 0.0861], ["Si", 0.7546, 0.7469, 0.0852], ["Ge", 0.1347, 0.3751, 0.0466], ["Si", 0.3965, 0.1301, 0.0493], ["Ge", 0.124, 0.8713, 0.0431], ["Si", 0.3843, 0.6415, 0.0465], ["Ge", 0.6371, 0.3719, 0.0444], ["Si", 0.8799, 0.1261, 0.044], ["Ge", 0.6321, 0.8809, 0.044], ["Si", 0.8834, 0.6313, 0.0388], ["Si", 0.9986, 0.2629, 0.0038], ["Ge", 0.282, 0.9926, 0.0078], ["Si", 0.0323, 0.731, 0.9932], ["Ge", 0.2533, 0.5166, 0.0021], ["Si", 0.5369, 0.2248, 0.0019], ["Ge", 0.7469, 0.0169, 0.9945], ["Si", 0.4876, 0.7808, 0.0008], ["Ge", 0.7785, 0.4751, 0.9949], ["N", 0.2769, 0.3079, 0.9143], ["Si", 0.7134, 0.4014, 0.8955], ["N", 0.3811, 0.4565, 0.8257], ["N", 0.6056, 0.0608, 0.7561], ["N", 0.6, 0.3079, 0.7036], ["Si", 0.6171, 0.1016, 0.509], ["N", 0.6512, 0.2009, 0.4673], ["Si", 0.7368, 0.0262, 0.7301], ["Si", 0.9419, 0.6499, 0.6545], ["Si", 0.834, 0.9065, 0.5168], ["N", 0.9532, 0.9363, 0.8715], ["N", 0.7825, 0.7894, 0.8913], ["Si", 0.5247, 0.1927, 0.7321], ["O", 0.1616, 0.1251, 0.7205], ["O", 0.5742, 0.122, 0.8345], ["O", 0.2614, 0.2856, 0.7689], ["Si", 0.1605, 0.912, 0.7859], ["O", 0.1989, 0.5089, 0.7755], ["Si", 0.2931, 0.4943, 0.5785], ["Si", 0.8817, 0.386, 0.6397], ["Si", 0.3565, 0.006, 0.5446], ["Si", 0.7378, 0.8945, 0.6509], ["O", 0.3397, 0.8727, 0.896], ["Si", 0.8168, 0.508, 0.8004], ["O", 0.0491, 0.426, 0.9113], ["N", 0.9731, 0.685, 0.8629], ["N", 0.821, 0.758, 0.5367], ["O", 0.1332, 0.6235, 0.9935], ["Si", 0.6145, 0.1374, 0.9161], ["N", 0.7526, 0.5151, 0.8551], ["Si", 0.0952, 0.9838, 0.8552], ["Si", 0.611, 0.3327, 0.651], ["N", 0.5869, 0.2927, 0.9004], ["O", 0.4583, 0.762, 0.7122], ["Si", 0.3835, 0.3112, 0.8014], ["N", 0.4203, 0.3473, 0.4543], ["O", 0.2098, 0.6489, 0.4746], ["N", 0.1325, 0.3344, 0.8378], ["N", 0.0258, 0.345, 0.6242], ["O", 0.2475, 0.6799, 0.704], ["N", 0.51, 0.2984, 0.7725], ["Si", 0.1882, 0.1724, 0.9287], ["Si", 0.5954, 0.4217, 0.7428], ["N", 0.7456, 0.072, 0.8904], ["Si", 0.3265, 0.7704, 0.7367], ["O", 0.9341, 0.1521, 0.5813], ["Si", 0.9868, 0.6855, 0.8078], ["Si", 0.5676, 0.5716, 0.939], ["Si", 0.5505, 0.662, 0.734], ["N", 0.1033, 0.7131, 0.5482], ["N", 0.014, 0.0891, 0.4795], ["N", 0.343, 0.1901, 0.8343], ["Si", 0.3683, 0.138, 0.6434], ["N", 0.4889, 0.9983, 0.5038], ["N", 0.8535, 0.3782, 0.4601], ["O", 0.2527, 0.2393, 0.6365], ["N", 0.6804, 0.0188, 0.6786], ["N", 0.2277, 0.2479, 0.4844], ["N", 0.6336, 0.1346, 0.9719], ["N", 0.8983, 0.366, 0.9798], ["Si", 0.4551, 0.2403, 0.5761], ["Si", 0.7066, 0.6666, 0.5167], ["Si", 0.1788, 0.3617, 0.6472], ["N", 0.4058, 0.1388, 0.7023], ["N", 0.9882, 0.5405, 0.4883], ["N", 0.4468, 0.9404, 0.8263], ["Si", 0.375, 0.9675, 0.9317], ["Si", 0.2085, 0.6348, 0.6569], ["N", 0.3858, 0.101, 0.585], ["Si", 0.1499, 0.2645, 0.7349], ["O", 0.9156, 0.7123, 0.7003], ["N", 0.8364, 0.3011, 0.8967], ["O", 0.2316, 0.5395, 0.8835], ["Si", 0.1644, 0.909, 0.6487], ["N", 0.5021, 0.2485, 0.6272], ["N", 0.8423, 0.5301, 0.6487], ["N", 0.8238, 0.8956, 0.7422], ["N", 0.9912, 0.7931, 0.9492], ["N", 0.2626, 0.0607, 0.9548], ["Si", 0.1174, 0.597, 0.511], ["N", 0.952, 0.925, 0.5524], ["Si", 0.4371, 0.34, 0.9207], ["Si", 0.812, 0.664, 0.8602], ["N", 0.0191, 0.3105, 0.7604], ["Si", 0.1751, 0.4034, 0.8851], ["N", 0.8644, 0.8894, 0.4629], ["O", 0.4118, 0.6897, 0.8619], ["N", 0.6566, 0.5699, 0.7117], ["N", 0.1796, 0.4768, 0.5388], ["N", 0.7601, 0.3991, 0.7678], ["N", 0.458, 0.4961, 0.9118], ["N", 0.2684, 0.9173, 0.7455], ["Si", 0.7954, 0.1272, 0.6654], ["Si", 0.1838, 0.1805, 0.8326], ["O", 0.729, 0.0142, 0.5245], ["O", 0.2291, 0.0312, 0.5202], ["O", 0.0703, 0.5863, 0.6622], ["N", 0.4742, 0.0695, 0.9068], ["Si", 0.6935, 0.5918, 0.6605], ["O", 0.3364, 0.6319, 0.5699], ["Si", 0.3432, 0.5576, 0.7834], ["Si", 0.7457, 0.8095, 0.7806], ["Si", 0.8138, 0.1862, 0.8604], ["O", 0.4512, 0.3095, 0.9713], ["Si", 0.0007, 0.2784, 0.5747], ["N", 0.4018, 0.8962, 0.9804], ["N", 0.7004, 0.4928, 0.9408], ["N", 0.351, 0.8529, 0.5527], ["Si", 0.3742, 0.5502, 0.869], ["N", 0.7739, 0.2766, 0.643], ["O", 0.1258, 0.2363, 0.5491], ["Si", 0.5849, 0.9985, 0.8051], ["O", 0.0932, 0.9874, 0.6132], ["N", 0.0411, 0.8019, 0.7729], ["Si", 0.1367, 0.1318, 0.5022], ["N", 0.7067, 0.7493, 0.6508], ["O", 0.6167, 0.4771, 0.636], ["O", 0.615, 0.7576, 0.7676], ["N", 0.356, 0.3573, 0.5613], ["N", 0.2548, 0.495, 0.6313], ["Si", 0.9665, 0.8319, 0.7243], ["O", 0.5887, 0.4562, 0.4795], ["O", 0.9464, 0.7398, 0.6139], ["O", 0.0647, 0.8899, 0.6898], ["N", 0.8188, 0.6835, 0.8023], ["N", 0.1133, 0.0565, 0.8055], ["N", 0.8537, 0.9976, 0.635], ["Si", 0.2342, 0.3371, 0.5276], ["O", 0.7263, 0.6725, 0.465], ["N", 0.5701, 0.7222, 0.5276], ["N", 0.8305, 0.1541, 0.7207], ["N", 0.2859, 0.9971, 0.6605], ["Si", 0.9595, 0.7698, 0.563], ["N", 0.5577, 0.687, 0.9685], ["Si", 0.9483, 0.799, 0.9001], ["N", 0.1482, 0.1112, 0.8811], ["Si", 0.8632, 0.262, 0.7637], ["Si", 0.247, 0.7518, 0.5736], ["N", 0.8424, 0.1917, 0.8112], ["N", 0.3858, 0.8268, 0.4651], ["N", 0.5521, 0.2308, 0.534], ["Si", 0.4607, 0.8117, 0.5148], ["N", 0.2116, 0.7683, 0.6269], ["N", 0.193, 0.864, 0.8372], ["Si", 0.7908, 0.9325, 0.8667], ["Si", 0.2854, 0.0415, 0.7117], ["Si", 0.3473, 0.82, 0.8433], ["N", 0.3316, 0.7141, 0.7872], ["O", 0.9142, 0.3664, 0.5477], ["Si", 0.8688, 0.4528, 0.5084], ["Si", 0.9565, 0.3274, 0.9309], ["N", 0.7136, 0.9159, 0.8194], ["N", 0.4759, 0.5358, 0.7537], ["N", 0.9751, 0.5278, 0.7995], ["Si", 0.4409, 0.081, 0.8524], ["N", 0.0527, 0.2171, 0.9538], ["Si", 0.0872, 0.4218, 0.7935], ["Si", 0.5478, 0.3127, 0.4866], ["O", 0.7592, 0.5293, 0.5302], ["O", 0.1637, 0.3648, 0.6975], ["Si", 0.9585, 0.0129, 0.595]]}, "structure_after_r2scan": {"lattice_angstrom": [[10.99, 0.0, 0.0], [0.0, 10.99, 0.0], [0.0, 0.0, 31.614]], "sites_fractional": [["Si", 0.963, 0.9934, 0.4399], ["Si", 0.2813, 0.271, 0.4343], ["Si", 0.9588, 0.4785, 0.4353], ["Si", 0.2639, 0.7386, 0.4381], ["Si", 0.45, 0.9576, 0.4453], ["Si", 0.7551, 0.2641, 0.433], ["Si", 0.4966, 0.4682, 0.4319], ["Si", 0.7775, 0.7722, 0.4319], ["Ge", 0.1232, 0.3754, 0.3951], ["Si", 0.368, 0.1102, 0.396], ["Ge", 0.1178, 0.8693, 0.3996], ["Si", 0.3805, 0.6188, 0.3928], ["Ge", 0.6296, 0.3713, 0.3845], ["Si", 0.8709, 0.126, 0.3914], ["Ge", 0.6161, 0.8785, 0.3975], ["Si", 0.8822, 0.6314, 0.3887], ["Si", 1.0, 0.2481, 0.3488], ["Ge", 0.2427, 0.9932, 0.3497], ["Si", 0.0068, 0.7519, 0.3475], ["Ge", 0.2491, 0.5003, 0.3481], ["Si", 0.4945, 0.2387, 0.3482], ["Ge", 0.7439, 0.001, 0.3485], ["Si", 0.5006, 0.7491, 0.3495], ["Ge", 0.7545, 0.507, 0.3452], ["Si", 0.1236, 0.1264, 0.3042], ["Si", 0.3764, 0.3736, 0.3042], ["Si", 0.1236, 0.6264, 0.3042], ["Si", 0.3764, 0.8736, 0.3042], ["Si", 0.6236, 0.1264, 0.3042], ["Si", 0.8764, 0.3736, 0.3042], ["Si", 0.6236, 0.6264, 0.3042], ["Si", 0.8764, 0.8736, 0.3042], ["Si", 0.9986, 0.0014, 0.2617], ["Si", 0.2514, 0.2486, 0.2617], ["Si", 0.9986, 0.5014, 0.2617], ["Si", 0.2514, 0.7486, 0.2617], ["Si", 0.4986, 0.0014, 0.2617], ["Si", 0.7514, 0.2486, 0.2617], ["Si", 0.4986, 0.5014, 0.2617], ["Si", 0.7514, 0.7486, 0.2617], ["Ge", 0.1236, 0.3736, 0.2182], ["Si", 0.3764, 0.1264, 0.2182], ["Ge", 0.1236, 0.8736, 0.2182], ["Si", 0.3764, 0.6264, 0.2182], ["Ge", 0.6236, 0.3736, 0.2182], ["Si", 0.8764, 0.1264, 0.2182], ["Ge", 0.6236, 0.8736, 0.2182], ["Si", 0.8764, 0.6264, 0.2182], ["Si", 0.9986, 0.2486, 0.1738], ["Ge", 0.2514, 0.0014, 0.1738], ["Si", 0.9986, 0.7486, 0.1738], ["Ge", 0.2514, 0.5014, 0.1738], ["Si", 0.4986, 0.2486, 0.1738], ["Ge", 0.7514, 0.0014, 0.1738], ["Si", 0.4986, 0.7486, 0.1738], ["Ge", 0.7514, 0.5014, 0.1738], ["Si", 0.1236, 0.1264, 0.1304], ["Si", 0.3764, 0.3736, 0.1304], ["Si", 0.1236, 0.6264, 0.1304], ["Si", 0.3764, 0.8736, 0.1304], ["Si", 0.6236, 0.1264, 0.1304], ["Si", 0.8764, 0.3736, 0.1304], ["Si", 0.6236, 0.6264, 0.1304], ["Si", 0.8764, 0.8736, 0.1304], ["Si", 0.9982, 0.999, 0.0866], ["Si", 0.2541, 0.2493, 0.0888], ["Si", 0.9931, 0.5057, 0.0858], ["Si", 0.2429, 0.7547, 0.0883], ["Si", 0.5023, 0.0006, 0.0894], ["Si", 0.749, 0.2515, 0.088], ["Si", 0.5, 0.502, 0.0866], ["Si", 0.7535, 0.748, 0.0847], ["Ge", 0.121, 0.3659, 0.0453], ["Si", 0.3861, 0.1299, 0.048], ["Ge", 0.1154, 0.8701, 0.0407], ["Si", 0.3835, 0.6447, 0.0465], ["Ge", 0.6258, 0.3734, 0.0425], ["Si", 0.8744, 0.1274, 0.0444], ["Ge", 0.6213, 0.8742, 0.0426], ["Si", 0.8769, 0.6307, 0.0362], ["Si", 0.9813, 0.262, 0.001], ["Ge", 0.2704, 0.9948, 0.007], ["Si", 0.0217, 0.7308, 0.9905], ["Ge", 0.2267, 0.5339, 0.0138], ["Si", 0.5198, 0.2286, 0.0009], ["Ge", 0.7228, 0.031, 0.0004], ["Si", 0.4749, 0.7816, 0.9972], ["Ge", 0.7651, 0.4763, 0.9934], ["N", 0.2585, 0.3059, 0.9123], ["Si", 0.6944, 0.4001, 0.8939], ["N", 0.3624, 0.4556, 0.8242], ["N", 0.5843, 0.0582, 0.7545], ["N", 0.5784, 0.3074, 0.7019], ["Si", 0.6051, 0.0994, 0.5067], ["N", 0.6415, 0.2001, 0.4653], ["Si", 0.7162, 0.0243, 0.729], ["Si", 0.9228, 0.6469, 0.6526], ["Si", 0.823, 0.9041, 0.5142], ["N", 0.9326, 0.9338, 0.8691], ["N", 0.7628, 0.7873, 0.8895], ["Si", 0.5047, 0.1914, 0.7307], ["O", 0.1418, 0.1233, 0.7182], ["O", 0.5539, 0.1205, 0.8327], ["O", 0.2415, 0.2822, 0.7676], ["Si", 0.1399, 0.9094, 0.7844], ["O", 0.1795, 0.5055, 0.7735], ["Si", 0.2801, 0.493, 0.5775], ["Si", 0.8642, 0.3828, 0.639], ["Si", 0.3427, 0.0042, 0.5426], ["Si", 0.7195, 0.8908, 0.6499], ["O", 0.3188, 0.8753, 0.8947], ["Si", 0.7962, 0.5055, 0.7989], ["O", 0.0296, 0.4252, 0.9094], ["N", 0.9528, 0.6829, 0.8613], ["N", 0.8099, 0.755, 0.5328], ["O", 0.13, 0.6267, 0.9842], ["Si", 0.5963, 0.1366, 0.9145], ["N", 0.7312, 0.513, 0.8533], ["Si", 0.0753, 0.9822, 0.8538], ["Si", 0.5944, 0.3307, 0.6496], ["N", 0.5687, 0.2909, 0.8989], ["O", 0.4361, 0.7576, 0.7098], ["Si", 0.3635, 0.3089, 0.8004], ["N", 0.4112, 0.3448, 0.4507], ["O", 0.1988, 0.6456, 0.472], ["N", 0.1135, 0.3327, 0.8362], ["N", 0.009, 0.3435, 0.622], ["O", 0.2253, 0.6779, 0.7025], ["N", 0.4883, 0.297, 0.7707], ["Si", 0.1702, 0.1704, 0.9271], ["Si", 0.5752, 0.4195, 0.7417], ["N", 0.7255, 0.0702, 0.8885], ["Si", 0.3056, 0.7674, 0.7353], ["O", 0.9181, 0.1489, 0.5781], ["Si", 0.966, 0.6825, 0.8064], ["Si", 0.55, 0.5696, 0.9375], ["Si", 0.5293, 0.6594, 0.7321], ["N", 0.0912, 0.7137, 0.5457], ["N", 0.0036, 0.091, 0.4772], ["N", 0.3232, 0.1867, 0.8324], ["Si", 0.3498, 0.1364, 0.6424], ["N", 0.4773, 0.9959, 0.5017], ["N", 0.8456, 0.3783, 0.4568], ["O", 0.2364, 0.2389, 0.6334], ["N", 0.6617, 0.015, 0.6771], ["N", 0.2144, 0.2505, 0.4826], ["N", 0.6168, 0.136, 0.9707], ["N", 0.8822, 0.3651, 0.9779], ["Si", 0.4408, 0.2375, 0.5747], ["Si", 0.6961, 0.663, 0.5135], ["Si", 0.1616, 0.3597, 0.6458], ["N", 0.3871, 0.1365, 0.7002], ["N", 0.9784, 0.5399, 0.4861], ["N", 0.4269, 0.9387, 0.8249], ["Si", 0.3574, 0.9678, 0.9306], ["Si", 0.1898, 0.6331, 0.6552], ["N", 0.3697, 0.0992, 0.5828], ["Si", 0.13, 0.2618, 0.7337], ["O", 0.8975, 0.7097, 0.6981], ["N", 0.818, 0.3001, 0.8946], ["O", 0.2118, 0.5378, 0.8817], ["Si", 0.1447, 0.9071, 0.6476], ["N", 0.4877, 0.2443, 0.6253], ["N", 0.8239, 0.5275, 0.6468], ["N", 0.8024, 0.8912, 0.7398], ["N", 0.9746, 0.7949, 0.9474], ["N", 0.2455, 0.0604, 0.9537], ["Si", 0.1067, 0.597, 0.5094], ["N", 0.9382, 0.9231, 0.5501], ["Si", 0.4187, 0.3383, 0.919], ["Si", 0.7915, 0.6615, 0.8588], ["N", 0.999, 0.3089, 0.7584], ["Si", 0.1558, 0.4016, 0.8835], ["N", 0.8564, 0.8875, 0.4601], ["O", 0.3898, 0.6892, 0.8605], ["N", 0.6351, 0.568, 0.7094], ["N", 0.168, 0.4769, 0.537], ["N", 0.7396, 0.3987, 0.7654], ["N", 0.44, 0.4948, 0.9101], ["N", 0.2473, 0.9146, 0.7435], ["Si", 0.775, 0.124, 0.6639], ["Si", 0.1638, 0.1786, 0.8312], ["O", 0.7169, 0.0106, 0.5207], ["O", 0.2195, 0.0308, 0.5159], ["O", 0.0518, 0.5834, 0.6589], ["N", 0.4566, 0.0684, 0.9054], ["Si", 0.675, 0.5898, 0.6587], ["O", 0.3237, 0.6307, 0.5685], ["Si", 0.3233, 0.5547, 0.7819], ["Si", 0.7243, 0.8069, 0.779], ["Si", 0.7947, 0.1843, 0.8588], ["O", 0.4338, 0.3108, 0.9698], ["Si", 0.9855, 0.2751, 0.5733], ["N", 0.389, 0.8986, 0.9788], ["N", 0.6829, 0.4914, 0.9395], ["N", 0.3377, 0.8508, 0.5501], ["Si", 0.3542, 0.5492, 0.8677], ["N", 0.7557, 0.273, 0.6409], ["O", 0.1121, 0.2344, 0.5474], ["Si", 0.5647, 0.9968, 0.8038], ["O", 0.0738, 0.9844, 0.6116], ["N", 0.0209, 0.7982, 0.7712], ["Si", 0.1251, 0.1336, 0.501], ["N", 0.6879, 0.7456, 0.6466], ["O", 0.5996, 0.4745, 0.6338], ["O", 0.594, 0.7565, 0.7651], ["N", 0.3441, 0.3568, 0.5593], ["N", 0.2384, 0.4933, 0.6298], ["Si", 0.9463, 0.8288, 0.723], ["O", 0.5774, 0.4535, 0.4777], ["O", 0.9297, 0.7349, 0.6111], ["O", 0.0436, 0.8875, 0.6878], ["N", 0.797, 0.68, 0.8008], ["N", 0.094, 0.0548, 0.8039], ["N", 0.8312, 0.9958, 0.6315], ["Si", 0.221, 0.3366, 0.5266], ["O", 0.7191, 0.6671, 0.4617], ["N", 0.5584, 0.7186, 0.5222], ["N", 0.8096, 0.1522, 0.7188], ["N", 0.2654, 0.9971, 0.6586], ["Si", 0.9459, 0.7679, 0.5609], ["N", 0.541, 0.6935, 0.9625], ["Si", 0.9285, 0.7972, 0.8983], ["N", 0.1291, 0.109, 0.8797], ["Si", 0.843, 0.261, 0.7621], ["Si", 0.2337, 0.7504, 0.5724], ["N", 0.8201, 0.1911, 0.8095], ["N", 0.3749, 0.8263, 0.4621], ["N", 0.5366, 0.2267, 0.5316], ["Si", 0.4484, 0.8103, 0.5127], ["N", 0.1945, 0.7671, 0.6251], ["N", 0.1726, 0.862, 0.8357], ["Si", 0.7704, 0.9306, 0.865], ["Si", 0.2657, 0.0397, 0.7102], ["Si", 0.3268, 0.82, 0.8426], ["N", 0.3107, 0.7109, 0.7853], ["O", 0.9027, 0.3612, 0.5442], ["Si", 0.8596, 0.451, 0.506], ["Si", 0.9377, 0.3263, 0.9288], ["N", 0.694, 0.9143, 0.8175], ["N", 0.4552, 0.533, 0.7516], ["N", 0.9545, 0.5255, 0.7973], ["Si", 0.4212, 0.079, 0.8513], ["N", 0.0341, 0.2157, 0.9516], ["Si", 0.067, 0.4197, 0.792], ["Si", 0.5358, 0.3099, 0.4849], ["O", 0.7486, 0.5263, 0.5271], ["O", 0.1449, 0.3607, 0.6958], ["Si", 0.9398, 0.0102, 0.5932]]}, "definitions": "The barrier for holes is the channel's valence edge less the insulator's, and that for electrons is the insulator's conduction edge less the channel's. By our own rule, the glass's valence edge passes over one filled level for every 20 anions, which in oxides usually puts it 0.2 to 0.7 eV under the highest, and with nitrogen can put it further. Its conduction edge passes over up to as many empty levels that are spread over fewer than ten atoms.", "notes_on_the_results": {"why_null": "Most of this design's stacks have no gap, so charge can cross their interfaces and pin the line-up. The mean barriers are left null, as are those of each stack with no gap."}, "run_times": ["r²SCAN and HSE06 on the channel's crystal in our DFT code (8 atoms): 120 s on 16 vCPUs (Intel Xeon).", "melt, quench and vibrations of the glass with PET-MAD, 6 runs (129 atoms): 2,822 to 3,154 s each on 4 vCPUs (AMD EPYC).", "r²SCAN relaxation of the glass in our DFT code, 5 runs (129 atoms): 83 to 142 s each on 16 vCPUs (AMD EPYC, Intel Xeon).", "levels of the glass in our DFT code, once with HSE06 and twice with dielectric-dependent PBE0, 5 runs (129 atoms): 141 to 441 s each on 16 vCPUs (AMD EPYC, Intel Xeon).", "r²SCAN relaxation of the glass in our DFT code, with no result: 363 s on 16 vCPUs (Intel Xeon).", "melt and quench of the insulator on the channel with PET-MAD, 10 runs (249 atoms): 1,221 to 1,538 s each on 16 vCPUs (AMD EPYC).", "r²SCAN relaxation of the stack in our DFT code, 10 runs (249 atoms): 135 to 434 s each on 16 vCPUs (AMD EPYC, Intel Xeon)."]}